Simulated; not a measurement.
{"step": "Ni(CH2CHCH2)(Cp)* → Ni(Cp)* + CH2CHCH2*", "covered_by": "I*, 5 in the cell, or 4.3 a nm²", "abbreviations": {"Cp": "cyclopentadienyl, C5H5"}, "face": "NiSi(111)", "about": "Part of a network of reactions for the thermal atomic layer deposition of NiSi on itself. The slab was cut from the crystal at rev-vdW-DF2's lattice (a = 5.156, b = 3.364, c = 5.600 Å), and is 8.2 Å thick, with its lowest 57% of atoms held and Ni and Si outermost. In rev-vdW-DF2 it had the lowest surface energy, by only 1 to 3%, of 39 endings of 9 low-index faces that aren't polar, each in its smallest cell, at chemical potentials midway between those of the film's equilibria with its two neighbouring solids. In rev-vdW-DF2's tests of this slab with Cl, CO and an adatom, a finer k-mesh than the energies' moved an energy of adsorption by up to 0.01 eV (0.8%), a wider cell (where the site was the same) by 0.009 eV (0.7%), and more held layers by 0.03 eV (2.3%), where the percentages are of those energies' mean size.", "method": "Plane-wave PAW DFT in our DFT code. rev-vdW-DF2 made the structures and vibrations, from starts that learned potentials proposed, and r²SCAN+rVV10, optB88-vdW and RPBE are single points on those structures. optB88-vdW is close kin to rev-vdW-DF2, so their agreement shows little. RPBE has no dispersion, so it binds large fragments too weakly, to the slab and to each other. A star marks what is adsorbed. Energies are electronic, with no zero-point energy unless they say so. PET-MAD ran with D3 dispersion. The slab is Ni42Si48, with its lowest 51 atoms held, in a cell of 1.16 nm² by 27.5 Å, with a dipole correction. Its k-mesh is 2×2 shifted for structures and 3×3 shifted for energies, which are extrapolated from a Gaussian smearing of 0.2 eV. Each energy had a search for lower electronic states. rev-vdW-DF2's also tested for a magnet, and the other methods have spin only where it found one. In a bond or a structure the slab's atoms are marked (s) and the layer's (l), and z is from the slab's highest atom under the layer alone. Atoms count as bonded within 1.22 times the sum of their covalent radii plus 0.1 Å, and hollows of different stacking aren't told apart. Wavenumbers are with the slab held still, so by the reduced mass the stretch of a bond to one of its atoms is too low, by up to about half where that atom is much the lighter. The layer is held still too, so the stretch of a heavy atom's bond to one of its light atoms can be several times too low. The layer's copies are spectators, and whatever the equation names is added to them. Every structure has that same count, which stay whole on the slab but are arranged anew, and its energy is taken against the layer alone, as its own search arranged it, which needn't be the lowest way. What is added can squeeze the spectators into the rest of a small cell, which can cost more than on a wide face at this coverage. Only a metal atom that is added, bare or in a complex, may bond to spectators, and not if one of its ligands is their like. Any other bond to one counts as another species, and so as another step. Whether such a layer would form, or last at a process's temperature, isn't tested here. Each reactant and product is at its lowest found, in a cell of its own with the whole layer. But Ni(CH2CHCH2)(Cp)* was sought by landing the free molecule, so a lower form may lie behind a barrier. A path may pass through such a form, and the values still count from the given one.", "the_layer_alone_in_rev-vdW-DF2": {"copies_by_their_bonds": {"I to 1 Ni and 1 Si": 3, "I to 1 Si": 2}}, "search": "The learned potential PET-MAD began 32 scans, tried tops in 64 further arrangements of the spectators, and refined the lowest. A further search put DFT's top on the clean face among the spectators. DFT tried only the lowest few paths, and a lower one may exist. Moves between sites, of the spectators too, are taken to be faster than the step.", "known_errors": ["Against 15 barriers of small molecules on Ru, Rh, Ir and NiAl, derived from measurements (three are those of functionals that match molecular beams, one of them RPBE), the mean absolute error was 0.41 eV (46% of the mean size) in rev-vdW-DF2, 0.50 (55%) in r²SCAN+rVV10, 0.35 (39%) in optB88-vdW and 0.16 (18%) in RPBE. On average rev-vdW-DF2 put the 7 from the gas 0.56 eV (77%) too low, the 5 splittings on the surface 0.29 eV (31%) too low and the 3 recombinations 0.28 eV (22%) too high. In rev-vdW-DF2, 29 differences between them of over 0.2 eV (0.87 on average) were 58% off, and 86% had the right sign. So rev-vdW-DF2 missed our pass mark (0.2 eV and 25%, with differences under 50% off and 85% right in sign). RPBE met it. Trends between faces are barely tested. No measured case had a halogen, a precursor or a large ligand, or was on Mo or a silicide.", "In all 26 whole reactions that were checked against tabulated enthalpies (of metal halides, carbonyls and RuO₄), all four methods put the way from the gaseous precursor to the film too far uphill, by a mean 1.6 to 1.9 eV a molecule (47% to 57% of the mean size). Their spread doesn't show this error, and how it's shared among the steps is unknown.", "That check is of clean faces. Among spectators only two values were checked, water's binding among O on Ru and CO's barrier to burning among O on Rh (with 0.44 of a layer, against the measured 0.5), and the mean absolute error was 0.18 eV (20% of the mean size) in rev-vdW-DF2, 0.33 (37%) in r²SCAN+rVV10, 0.18 (21%) in optB88-vdW and 0.27 (30%) in RPBE. These are too few for a pass.", "A lower arrangement may exist. A fragment that is no step's reactant has seldom had such a start.", "Of 161 random states and tops on covered faces, a search twice as long from another seed found one lower by over 0.1 eV for 29 (18%), by 1.12 eV at most, and only a higher one for 25. It found one for 1 of the 2 that had none.", "In 14 random cases with no spin in the narrower cells, VASP's r²SCAN+rVV10 gave the saddles' heights over their two ends within 0.008 eV of this program's on average (1.0% of their mean size), and 0.04 eV at worst."], "outcome": "The top is a saddle that was converged on DFT's forces, with a negative curvature along its mode. DFT relaxations from its two sides gave the structures before and after it. Those could stop at 0.05 eV/Å, so either may be a shelf and no true minimum.", "top_above_the_reactants_eV": {"covered": {"rev-vdW-DF2": 1.13, "r²SCAN+rVV10": 1.04, "optB88-vdW": 1.09, "RPBE": 1.39, "range": "0.35 eV, 30% of their mean size (0.09 eV without RPBE)"}, "clean": {"rev-vdW-DF2": 0.48, "r²SCAN+rVV10": 0.49, "optB88-vdW": 0.48, "RPBE": 0.43}}, "top_above_the_free_molecule_eV": {"covered": {"rev-vdW-DF2": 0.28, "r²SCAN+rVV10": 0.04, "optB88-vdW": 0.06, "RPBE": 2.16, "range": "2.12 eV, 334% of their mean size (0.24 eV without RPBE)", "signs": "agree"}, "clean": {"rev-vdW-DF2": -1.44, "r²SCAN+rVV10": -1.66, "optB88-vdW": -1.56, "RPBE": -0.14}}, "rise_of_the_top_from_the_clean_face_eV": {"rev-vdW-DF2": 1.72, "r²SCAN+rVV10": 1.7, "optB88-vdW": 1.61, "RPBE": 2.3, "range": "0.69 eV, 38% of their mean size (0.11 eV without RPBE)", "signs": "agree"}, "rates": {"about": "By transition-state theory, at kT/h over the highest in free energy of the top and the two sides, with no tunnelling, diffusion or count of equivalent paths. Where two fragments meet, a constant is per site, and is to be multiplied by both coverages. The adsorbate's atoms vibrate harmonically on a rigid slab, with imaginary modes and those under 50 cm⁻¹ raised to that, which understates the entropy of what is loosely bound. They leave out the layer's own vibrations and the entropy of its arrangements. The products apart have no energy here, so no rise to them is counted.", "°C": [200, 300, 400], "forward": {"rev-vdW-DF2_zero_point_change_to_the_top_eV": -0.04, "rev-vdW-DF2_prefactor_over_the_top_at_300_°C_per_s": "8.5e+12", "log10_rate_constant_per_s": {"rev-vdW-DF2": [1.2, 3.3, 4.8], "r²SCAN+rVV10": [2.2, 4.1, 5.5], "optB88-vdW": [1.6, 3.7, 5.1], "RPBE": [-1.6, 1.0, 2.8], "range": [3.8, 3.1, 2.7], "range_without_RPBE": [1.0, 0.8, 0.7]}}, "from_the_gas": {"about": "Of an ideal gas that is trapped at every collision, and then either leaves or takes this step, on 15 sites a nm². It assumes a free way to where the path begins, which may be a ready hole in the layer, so the real chance may be orders of magnitude lower.", "collisions_per_site_and_s_at_10_Pa": [6300.0, 5700.0, 5300.0], "log10_chance_per_collision_if_the_way_in_is_free": {"rev-vdW-DF2": [-9.2, -8.5, -8.0], "r²SCAN+rVV10": [-6.7, -6.4, -6.2], "optB88-vdW": [-6.8, -6.5, -6.3], "RPBE": [-29.3, -25.1, -22.1], "range": [22.6, 18.7, 15.9], "range_without_RPBE": [2.5, 2.1, 1.8]}}}, "in_rev-vdW-DF2": {"apart": {"Ni(CH2CHCH2)(Cp)*": "C to 1 Si; Ni to a spectator's I"}, "along_the_path": {"before": {"eV_against_the_top_on_the_structures_mesh": -0.97, "parting_Ni1–C5_Å": 2.02, "bonded": "C to 1 Si; Ni to a spectator's I"}, "top": {"eV_against_the_top_on_the_structures_mesh": 0.0, "parting_Ni1–C5_Å": 2.52, "bonded": "Ni to 1 Ni; C to 1 Si; Ni to a spectator's I"}, "after": {"eV_against_the_top_on_the_structures_mesh": -0.15, "parting_Ni1–C5_Å": 3.28, "bonded": "Ni to 1 Ni and 1 Si; C to 1 Si; Ni to a spectator's I"}}, "at_the_top": {"bonds_to_the_slab_Å": {"Ni1–Ni(s)": [2.71], "C2–Si(s)": [1.93]}, "own_bonds_Å": {"C2–C5": 1.49, "C5–C7": 1.35, "Ni1–C10": 2.15, "Ni1–C12": 2.06, "C10–C12": 1.43, "Ni1–C14": 2.12, "C12–C14": 1.44, "Ni1–C16": 2.27, "C14–C16": 1.42, "Ni1–C18": 2.27, "C10–C18": 1.42, "C16–C18": 1.42}, "bader_charge_e": -0.35, "bader_charges_e": {"Ni1": 0.49, "C2": -0.65, "C5": -0.07, "C7": -0.04, "C10": -0.09, "C12": -0.11, "C14": -0.12, "C16": -0.07, "C18": -0.09}, "work_function_eV": {"the_layer_alone": 4.87, "with_it": 4.29}, "moment_of_the_cell_μB": 1.07, "wavenumbers_cm-1": "68i 71 73 97 108 119 143 165 193 204 224 241 251 346 361 528 554 566 621 695 765 787 797 807 816 863 881 899 928 963 997 999 1038 1043 1050 1116 1117 1169 1241 1280 1316 1324 1349 1398 1410 1411 1585 2858 2982 2997 3045 3110 3129 3133 3145 3153 3193", "to_the_nearest_spectators_Å": ["Ni1–I(l) 2.55", "H3–I(l) 2.79", "H13–I(l) 2.96"], "structure_Å": "Ni1 0.00 0.00 2.57; C2 -1.09 2.53 1.75; H3 -1.74 3.35 1.39; H4 -0.32 3.01 2.39; C5 -1.94 1.61 2.55; H6 -2.61 0.95 1.99; C7 -2.11 1.67 3.89; H8 -2.82 1.00 4.39; H9 -1.55 2.37 4.52; C10 1.40 -0.94 3.90; H11 1.38 -2.01 4.09; C12 2.03 -0.30 2.79; H13 2.64 -0.77 2.05; C14 1.78 1.12 2.90; H15 2.16 1.89 2.25; C16 1.03 1.33 4.10; H17 0.68 2.29 4.46; C18 0.78 0.07 4.70; H19 0.18 -0.11 5.59; Ni(s) 0.41 -0.28 -0.10; Si(s) -0.24 1.93 0.13; I(l) -1.86 -1.74 2.50; I(l) -0.69 5.83 2.13; I(l) 5.57 -0.56 2.40"}}, "notes": ["Ni(CH2CHCH2)(Cp)* is bound differently on the clean face (Ni to 1 Si; C to 1 Si), so the two faces' values are of unlike states.", "The two faces' tops are bound in unlike ways, so their difference includes a change of path.", "In RPBE the reactant lies above the free molecule at this structure, so barriers and rates from that state mean little there."], "doubts": ["The barrier to getting through the layer from the gas has no estimate here, and may be what limits this step."], "run_times": ["a search for a fragment's layers with the learned potential PET-MAD (102 atoms): 2,554 s on 16 vCPUs (AMD EPYC).", "anneals by molecular dynamics, and relaxations with a learned potential, and not DFT (95 atoms): 76 s on one shared H100.", "relaxations with a learned potential, and not DFT (95 atoms): 1 s on one shared H100.", "rev-vdW-DF2 relaxation of a slab in our DFT code, 5 runs (95 atoms): 68 to 129 s each on 16 vCPUs (AMD EPYC, Intel Xeon).", "rev-vdW-DF2 single point on a slab in our DFT code, with a search for lower electronic states, 3 runs (95 atoms): 62 to 370 s each on 16 vCPUs (AMD EPYC, Intel Xeon).", "a search for a fragment's poses with the learned potential PET-MAD (109 atoms): 1,691 s on 16 vCPUs (AMD EPYC).", "a search for a step's saddles with the learned potential PET-MAD, 3 runs (109 to 114 atoms): 1,354 to 5,070 s each on 16 vCPUs (AMD EPYC, Intel Xeon).", "a search for a fragment's poses among spectators with the learned potential PET-MAD (114 atoms): 358 s on 16 vCPUs (AMD EPYC).", "rev-vdW-DF2 search for a saddle and its ends in our DFT code, with the learned potential PET-MAD choosing the steps (114 atoms): 1,298 s on 16 vCPUs (AMD EPYC).", "r²SCAN+rVV10 single point on a slab in our DFT code, with a search for lower electronic states (95 atoms): 143 s on 16 vCPUs (AMD EPYC).", "optB88-vdW single point on a slab in our DFT code, with a search for lower electronic states (95 atoms): 193 s on 16 vCPUs (Intel Xeon).", "RPBE single point on a slab in our DFT code, with a search for lower electronic states (95 atoms): 214 s on 16 vCPUs (Intel Xeon).", "rev-vdW-DF2 single point on a slab in our DFT code, with a search for lower electronic states (114 atoms): 140 s on 32 vCPUs (AMD EPYC).", "r²SCAN+rVV10 single point on a slab in our DFT code, with a search for lower electronic states (114 atoms): 192 s on 32 vCPUs (AMD EPYC).", "optB88-vdW single point on a slab in our DFT code, with a search for lower electronic states (114 atoms): 223 s on 32 vCPUs (Intel Xeon).", "RPBE single point on a slab in our DFT code, with a search for lower electronic states (114 atoms): 100 s on 32 vCPUs (AMD EPYC).", "rev-vdW-DF2 force constants of an adsorbate by finite differences in our DFT code, 4 runs (114 atoms): 818 to 1,300 s each on 16 vCPUs (AMD EPYC, Intel Xeon)."]}